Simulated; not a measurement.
{"formula": "KNa2CrF6", "space_group": "P2_1/c", "property": "electric field gradients and quadrupole couplings", "method": {"name": "r²SCAN+U (U = 1 eV on Cr)", "program": "dft", "known_error": "In our tests on 74 crystals, none a known magnet or with a U, 83 quadrupole couplings lay typically 10% from the measured ones, but small ones can be far off, and in four salts with nearly degenerate d orbitals Fe's Mössbauer splittings were mostly 1.6 to 3 times too large."}, "notes": ["The gradients are for atoms at rest. Vzz is the tensor's principal value of largest size. A coupling is the size of eQVzz/h, for the isotope's tabulated quadrupole moment Q (Stone, IAEA, INDC(NDS)-0833, 2021). A site's number counts its element's sites in the structure's order.", "The gradients are those of the magnetic state, whose order, uneven filling of the orbitals or slight distortion can give a site a gradient or an asymmetry that the structure's symmetry forbids. Where it makes a site's atoms differ, the largest is given. An NQR line leaves out the hyperfine field of that order, which would split it.", "The remaining notes are on the crystal's structure and ground state.", "In our tests on five chlorides and bromides, the gap in r²SCAN with a U was up to 1.5 eV too narrow. We have tested no fluoride, whose gap may be several eV too narrow.", "r²SCAN+U can choose the wrong magnetic order, or give one to a crystal that really has none."], "caution": "The crystal's structure or ground state is in some doubt; see the notes after the results.", "values": {"sites": {"K": {"Vzz_1e21_V_per_m2": -4.17, "asymmetry": 0.37, "isotope": "39K", "quadrupole_coupling_size_MHz": 6.09, "highest_NQR_line_MHz": 3.11}, "Na": {"Vzz_1e21_V_per_m2": -0.9, "asymmetry": 0.35, "Vzz_axis": "at 42° to its shortest bond (to F)", "isotope": "23Na", "quadrupole_coupling_size_MHz": 2.27, "highest_NQR_line_MHz": 1.16}, "Cr": {"Vzz_1e21_V_per_m2": -1.52, "asymmetry": 0.34, "isotope": "53Cr", "quadrupole_coupling_size_MHz": 5.51, "highest_NQR_line_MHz": 2.81}, "F1": {"Vzz_1e21_V_per_m2": 7.26, "asymmetry": 0.08}, "F2": {"Vzz_1e21_V_per_m2": 7.47, "asymmetry": 0.16}, "F3": {"Vzz_1e21_V_per_m2": 6.95, "asymmetry": 0.16}}}, "structure": {"cell": {"a": 5.618, "b": 6.071, "c": 9.848, "beta": 123.82}, "sites": [["K", "2a", 0, 0, 0], ["Na", "4e", 0.2148, 0.0282, 0.7166], ["Cr", "2d", 0.5, 0, 0.5], ["F", "4e", 0.1835, 0.1463, 0.4796], ["F", "4e", 0.2382, 0.7369, 0.8735], ["F", "4e", 0.4313, 0.1376, 0.3049]], "relaxed_in": "r²SCAN+U (U = 1 eV on Cr)", "starting_structure": "a calculated one from the Alexandria database"}, "ground_state": {"method": "r²SCAN+U", "program": "dft", "energy_above_hull_meV_per_atom": 46, "magnetic_order": "ferromagnetic", "kind_of_order_is_decided_in_this_method": false}, "notes_on_the_results": {"notes": ["The remaining notes are on the crystal's structure and ground state.", "The magnetic order is undecided, since the lowest states are too close to rank with confidence."]}, "run_times": {"this_property": ["r²SCAN+U single point with electric field gradients (20 atoms, 144 k-points, spin-polarised): 51 s on 16 vCPUs (Intel Xeon)."]}}